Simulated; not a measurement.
{"formula": "GaCrMoO6", "space_group": "P4_2nm", "property": "relaxed structure and formation energy", "method": {"name": "r²SCAN+U (U = 1 eV on Cr and 2.7 eV on Mo)", "program": "dft", "known_error": "On oxides and halides with a U in our tests, it missed measured formation enthalpies by 0.03 eV per atom and volumes by 1% on average. Its competing phases and elements may have used any of our builds. Put on one zero, their energies agreed within 0.13 meV per atom in nine of ten, but about one magnetic run in fifty ended in another state."}, "notes": ["A learned potential took the relaxation's first steps, and DFT finished it. No distortion of lower symmetry was looked for, except any that an order of spins or orbitals brings, so the crystal may be unstable against one.", "The hull is built from a list of measured and predicted phases of these elements, in the same method. Most of those were relaxed by a learned potential and then loosely by DFT, which in a few left the potential's cell as it was.", "The energies of the metals with a U, and of O₂, F₂ and Cl₂, each have a shift that is fitted to measured formation enthalpies.", "A label such as O1 counts that element's sites, in the structure's order.", "Our list of phases has no other structure of this formula, so none was compared.", "Its gap is called direct or indirect in the zone of the magnetic cell, which is twice as large as the crystal's primitive cell and folds its bands.", "In our tests on oxides, the gap in r²SCAN with a U missed measured ones by 0.5 eV on average, and was about as often too wide as too narrow.", "r²SCAN+U can choose the wrong magnetic order, or give one to a crystal that really has none."], "structure": {"cell": {"a": 4.579, "c": 8.869}, "sites": [["Ga", "2a", 0, 0, 0], ["Cr", "2a", 0, 0, 0.3293], ["Mo", "2a", 0, 0, 0.6635], ["O", "4c", 0.1948, 0.1948, 0.8256], ["O", "4c", 0.1956, 0.1956, 0.5043], ["O", "4c", 0.2001, 0.2001, 0.1641]], "relaxed_in": "r²SCAN+U (U = 1 eV on Cr and 2.7 eV on Mo)", "before_relaxation": {"source": "a calculated one from the Alexandria database", "space_group": "P4_2nm", "cell": {"a": 4.655, "c": 9.026}, "sites": [["Ga", "2a", 0, 0, 0], ["Cr", "2a", 0, 0, 0.3291], ["Mo", "2a", 0, 0, 0.6631], ["O", "4c", 0.1935, 0.1935, 0.826], ["O", "4c", 0.1955, 0.1955, 0.5047], ["O", "4c", 0.1998, 0.1998, 0.1632]]}}, "values": {"formation_energy_eV_per_atom": -2.078, "energy_above_hull_meV_per_atom": 45, "band_gap_eV": 1.38, "gap_is_direct": true, "least_direct_gap_eV": 1.38, "density_g_per_cm3": 5.6, "volume_Å3_per_atom": 10.33, "magnetic_order": "antiferromagnetic", "kind_of_order_is_decided_in_this_method": true, "net_moment_μB_per_formula_unit": 0.0, "dimensions_of_bonding": 3, "is_polar": true, "nearest_neighbours_Å": {"Mo–O": 1.9, "Ga–O": 1.95, "Cr–O": 1.96}, "neighbours": {"Ga": "6 O (2 at 1.95, 2 at 1.97 and 2 at 2.00 Å) [GaO₆ octahedron, angles 78 to 99°]", "Cr": "6 O (2 at 1.96, 2 at 1.98 and 2 at 2.00 Å) [CrO₆ octahedron, angles 78 to 99°]", "Mo": "6 O (2 at 1.90, 2 at 1.91 and 2 at 1.94 Å) [MoO₆ octahedron, angles 83 to 97°]", "O1": "1 Mo at 1.91 Å, 1 Cr at 1.98 Å and 1 Ga at 2.00 Å", "O2": "1 Mo at 1.90 Å, 1 Ga at 1.97 Å and 1 Cr at 2.00 Å", "O3": "1 Mo at 1.94 Å, 1 Ga at 1.95 Å and 1 Cr at 1.96 Å"}, "shortest_distances_of_other_pairs_Å": {"Ga–Cr": 2.92, "Cr–Mo": 2.96, "Ga–Mo": 2.98}, "lowest_mixture_of_other_formulas": [{"formula": "Cr2Mo3O12", "space_group": "Pbcn", "share_of_atoms": 0.63, "formation_energy_eV_per_atom": -2.062, "structure_is_from": "the Materials Project"}, {"formula": "Ga2O3", "space_group": "C2/m", "share_of_atoms": 0.278, "formation_energy_eV_per_atom": -2.176, "structure_is_from": "the Materials Project"}, {"formula": "Cr2O3", "space_group": "R-3c", "share_of_atoms": 0.093, "formation_energy_eV_per_atom": -2.375, "structure_is_from": "the Materials Project"}], "energy_above_that_mixture_meV_per_atom": 45}, "notes_on_the_results": {"notes": ["Through its 6 O, Ga shares edges with 1 Cr and 1 Mo, and corners with 4 Cr and 4 Mo. Through its 6 O, Cr shares edges with 1 Ga and 1 Mo, and corners with 4 Ga and 4 Mo. Through its 6 O, Mo shares edges with 1 Ga and 1 Cr, and corners with 4 Ga and 4 Cr.", "The formation energy is relative to α-Ga, Cr's fitted energy, Mo's fitted energy and O₂'s fitted energy.", "Occupations of the d shells' natural orbitals, out of 1 for each spin, with U = 1 eV on Cr and 2.7 eV on Mo: Cr, majority 0.98, 0.97, 0.96, 0.31, 0.30 and minority 0.24, 0.23, 0.09 × 2, 0.07; Mo, majority 0.42, 0.41, 0.40, 0.39, 0.28 and minority 0.42, 0.41 × 2, 0.36, 0.28."]}, "run_times": {"relaxation_and_ground_state": ["The learned potential PET-OMat, first guess at the structure, which DFT may not use (18 atoms): 12 s on 4 vCPUs (AMD EPYC).", "r²SCAN+U single point, 8 runs: from 10 s (18 atoms, 75 k-points, light settings) to 45 s (18 atoms, 192 k-points, spin-polarised) on 4 vCPUs (AMD EPYC), summing to 3.6 min.", "r²SCAN+U single point, 6 runs (spin-polarised): from 15 s (36 atoms, 32 k-points, light settings) to 68 s (36 atoms, 128 k-points) on 16 vCPUs (AMD EPYC), summing to 2.7 min.", "r²SCAN+U relaxation (18 atoms, 75 k-points, spin-polarised, 6 steps): 15 s on 16 vCPUs (AMD EPYC).", "r²SCAN+U single point with band energies, 2 runs (36 atoms, 128 k-points, spin-polarised): 47 s (bands at 27 k-points) and 55 s (bands at 39 k-points) on 16 vCPUs (AMD EPYC).", "Together these used 89 vCPU-minutes."]}}